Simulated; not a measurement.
{"formula": "Pd4CuBi", "space_group": "C2/m", "property": "relaxed structure and formation energy", "method": {"name": "r²SCAN", "program": "dft", "known_error": "On alloys and other crystals with few anions or none in our tests, it missed measured formation enthalpies by 0.05 eV per atom and volumes by 1.5% on average. Its competing phases and elements may have used any of our builds. Put on one zero, their energies agreed within 0.13 meV per atom in nine of ten, but about one magnetic run in fifty ended in another state."}, "notes": ["A learned potential took the relaxation's first steps, and DFT finished it. No distortion of lower symmetry was looked for, except any that an order of spins or orbitals brings, so the crystal may be unstable against one.", "The values with spin–orbit coupling rest on a further run, with no atom moved. All the others leave it out. In our tests on four compounds of Pb, formation energies lay 0.12 eV per atom below measured enthalpies on average without the coupling, and 0.03 below with it.", "The hull is built from a list of measured and predicted phases of these elements, in the same method. Most of those were relaxed by a learned potential and then loosely by DFT, which in a few left the potential's cell as it was.", "In our tests the cohesive energies of 22 transition metals missed by 0.4 eV per atom on average, and a compound carries its elements' errors in proportion.", "Without spin–orbit coupling, which lowers free atoms of Tl, Pb, Bi and Po, the cohesive energy is too high.", "The states at the Fermi level are averaged over about 0.1 eV.", "A label such as Pd1 counts that element's sites, in the structure's order.", "The formation energy is relative to fcc Pd (ferromagnetic in r²SCAN, unlike the real metal; the moments lower that metal by about 10 meV per Pd atom), fcc Cu and rhombohedral Bi.", "Our list of phases has no other structure of this formula, so none was compared."], "structure": {"cell": {"a": 4.789, "b": 8.796, "c": 4.733, "beta": 105.69}, "sites": [["Pd", "4g", 0, 0.3327, 0], ["Pd", "4h", 0, 0.1602, 0.5], ["Cu", "2a", 0, 0, 0], ["Bi", "2d", 0, 0.5, 0.5]], "relaxed_in": "r²SCAN", "before_relaxation": {"source": "a calculated one from the Alexandria database", "space_group": "C2/m", "cell": {"a": 4.891, "b": 8.791, "c": 4.817, "beta": 106.63}, "sites": [["Pd", "4g", 0, 0.3311, 0], ["Pd", "4h", 0, 0.1606, 0.5], ["Cu", "2a", 0, 0, 0], ["Bi", "2d", 0, 0.5, 0.5]]}}, "values": {"formation_energy_eV_per_atom": -0.15, "energy_above_hull_meV_per_atom": 56, "cohesive_energy_eV_per_atom": 3.91, "band_gap_eV": 0.0, "states_at_fermi_level_per_eV_per_atom": 0.39, "unenhanced_sommerfeld_coefficient_mJ_per_K2_per_mol_of_atoms": 0.92, "density_g_per_cm3": 12.08, "volume_Å3_per_atom": 16.0, "magnetic_order": "none", "formation_energy_with_spin_orbit_eV_per_atom": -0.111, "band_gap_with_spin_orbit_eV": 0.0, "states_at_fermi_level_with_spin_orbit_per_eV_per_atom": 0.41, "dimensions_of_bonding": 3, "is_polar": false, "nearest_neighbours_Å": {"Pd–Cu": 2.75, "Pd–Bi": 2.78}, "neighbours": {"Pd1": "2 Bi at 2.79 Å, 7 Pd at 2.80 to 2.94 Å and 3 Cu (2 at 2.81 and 1 at 2.93 Å) [cuboctahedron]", "Pd2": "2 Cu at 2.75 Å, 3 Bi (2 at 2.78 and 1 at 2.99 Å) and 7 Pd at 2.81 to 2.88 Å [cuboctahedron]", "Cu": "10 Pd (4 at 2.75, 4 at 2.81 and 2 at 2.93 Å) and 2 Bi at 2.88 Å [cuboctahedron]", "Bi": "10 Pd (4 at 2.78, 4 at 2.79 and 2 at 2.99 Å) and 2 Cu at 2.88 Å [cuboctahedron]"}, "lowest_mixture_of_other_formulas": [{"formula": "Pd5Cu2Bi", "space_group": "I4/mmm", "share_of_atoms": 0.667, "formation_energy_eV_per_atom": -0.189, "structure_is_by_analogy": true}, {"formula": "Pd3Bi", "space_group": "Pmma", "share_of_atoms": 0.333, "formation_energy_eV_per_atom": -0.239, "structure_is_from": "the Materials Project"}], "energy_above_that_mixture_meV_per_atom": 56}, "notes_on_the_results": {"notes": ["No lower state came from starting with parallel spins."]}, "run_times": {"relaxation_and_ground_state": ["The learned potential PET-MAD, first guess at the structure, which DFT may not use (6 atoms): 14 s on 4 vCPUs (AMD EPYC).", "r²SCAN single point, 5 runs (6 atoms): from 6 s (96 k-points, spin-polarised) to 25 s (972 k-points) on 4 vCPUs (AMD EPYC), summing to 82 s.", "r²SCAN relaxation (6 atoms, 432 k-points, 6 steps): 13 s on 16 vCPUs (AMD EPYC).", "r²SCAN single point with band energies (6 atoms, 525 k-points, bands at 654 k-points): 14 s on 16 vCPUs (AMD EPYC).", "r²SCAN single point with density of states (6 atoms, 192 k-points, 1,536-point k-mesh for the density of states): 11 s on 16 vCPUs (AMD EPYC).", "r²SCAN+SOC single point with density of states (6 atoms, 192 k-points, 1,536-point k-mesh for the density of states): 30 s on 16 vCPUs (AMD EPYC).", "Together these used 25 vCPU-minutes."]}}